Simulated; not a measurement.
{"formula": "Bi2OS2", "space_group": "P4/nmm", "property": "infrared spectrum", "method": {"name": "r²SCAN+rVV10, from the harmonic vibrations at Γ and the Born charges, with the response to a field in r²SCAN", "program": "dft", "known_error": "In our tests of r²SCAN on 200 measured infrared and Raman lines of 41 crystals, half of the frequencies were within 1.6% and nine in ten within 7%, soft ones worst, but no intensity was compared with a measurement."}, "notes": ["By symmetry, the optical modes are 4A1g + B1g + 5Eg, seen in Raman spectra alone; and 4A2u + 4Eu, seen in infrared spectra alone.", "The lines are at their harmonic, transverse frequencies. Stability away from Γ wasn't calculated. Only some are described one by one, mostly the strongest. Intensities are areas, averaged over directions and for a mole of the formula as it's written. A relative one has the largest as 100. Brackets give the direction of the field that is absorbed. Only the main shares of the kinetic energy are given. A line with no motion named may still stretch bonds.", "The remaining notes are on the crystal's structure and ground state.", "The ground state's two gaps alone don't show whether spin–orbit coupling has inverted the bands.", "Without spin–orbit coupling, the gap in r²SCAN+rVV10 of a compound of Pb, Bi or Po can be far wider than the real one, as it is in PbTe and Bi₂Te₃.", "With spin–orbit coupling a gap in r²SCAN+rVV10 is usually too narrow, unless the bands are inverted, so it needn't be nearer the real one than the gap without."], "caution": "Some of these results are doubtful; see the notes after them.", "structure": {"origin_choice": 2, "cell": {"a": 3.948, "c": 13.913}, "sites": [["Bi", "2c", 0.25, 0.25, 0.0898], ["Bi", "2c", 0.25, 0.25, 0.6331], ["O", "2a", 0.75, 0.25, 0], ["S", "2c", 0.25, 0.25, 0.3924], ["S", "2c", 0.25, 0.25, 0.8129]], "relaxed_in": "r²SCAN+rVV10", "starting_structure": "a calculated one from the Materials Project"}, "values": {"infrared_active_lines": 8, "strongest_line_cm-1": 70, "its_intensity_km_per_mol": 2734, "total_intensity_km_per_mol": 6763, "highest_polar_longitudinal_frequency_cm-1": 513, "lines": [{"frequency_cm-1": 25, "symmetry": "Eu (⊥ c)", "relative_intensity": 2, "raman_active": false, "kinetic_energy": "Bi 93%"}, {"frequency_cm-1": 65, "symmetry": "A2u (∥ c)", "relative_intensity": 2, "raman_active": false, "kinetic_energy": "Bi 69%, S 30%"}, {"frequency_cm-1": 70, "symmetry": "Eu (⊥ c)", "relative_intensity": 100, "raman_active": false, "kinetic_energy": "S 89%"}, {"frequency_cm-1": 122, "symmetry": "Eu (⊥ c)", "relative_intensity": 49, "raman_active": false, "kinetic_energy": "S 81%"}, {"frequency_cm-1": 130, "symmetry": "A2u (∥ c)", "relative_intensity": 9, "raman_active": false, "kinetic_energy": "S 62%, Bi 35%"}, {"frequency_cm-1": 261, "symmetry": "Eu (⊥ c)", "relative_intensity": 43, "raman_active": false, "kinetic_energy": "O 87%", "motion": "stretches Bi–O"}, {"frequency_cm-1": 294, "symmetry": "A2u (∥ c)", "relative_intensity": 29, "raman_active": false, "kinetic_energy": "S 84%"}, {"frequency_cm-1": 483, "symmetry": "A2u (∥ c)", "relative_intensity": 14, "raman_active": false, "kinetic_energy": "O 84%", "motion": "stretches Bi–O"}], "all_absorbing_lines_cm-1": [25, 65, 70, 122, 130, 261, 294, 483], "their_relative_intensities": [2, 2, 100, 49, 9, 43, 29, 14]}, "ground_state": {"method": "r²SCAN+rVV10", "program": "dft", "energy_above_hull_meV_per_atom": 0, "magnetic_order": "none"}, "notes_on_the_results": {"notes": ["The Born charges, as means over directions and each element's atoms, are 5.63 for Bi, −3.61 for O and −3.83 for S.", "Spin–orbit coupling more than halves the gap in r²SCAN+rVV10, so these values, which leave it out, may be far off."]}, "run_times": {"this_property": ["r²SCAN+rVV10 finite-difference Γ-point phonons with their ground state, 2 runs (10 atoms): 2.6 min (128 k-points) and 3.5 min (400 k-points) on 16 vCPUs (AMD EPYC).", "r²SCAN DFPT permittivity and Born charges with their ground state (10 atoms, 128 k-points, 672-point k-mesh for the field's response in a reduced basis): 7.5 min on 16 vCPUs (AMD EPYC).", "Together these used 3.6 vCPU-hours."]}}